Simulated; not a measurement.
{"formula": "Ti2AuSi2", "space_group": "P4/mbm", "property": "Mössbauer parameters", "of": {"nucleus": "197Au"}, "method": {"name": "r²SCAN", "program": "dft", "known_error": "Those of linear gold(I) were 11 to 38% too small, and those of square-planar gold(III) up to 1.9 mm/s off, most of all where the measured one is near zero."}, "notes": ["Spin–orbit coupling is left out, which can move the gradients at and beside Au. In our tests it moved some heavy elements' by next to nothing, and Bi's in Bi₂Se₃ by over half."], "structure": {"cell": {"a": 6.422, "c": 3.66}, "sites": [["Ti", "4g", 0.1714, 0.6714, 0], ["Au", "2b", 0, 0, 0.5], ["Si", "4h", 0.3736, 0.8736, 0.5]], "relaxed_in": "r²SCAN", "starting_structure": "a calculated one from the Alexandria database"}, "values": {"sites": {"Au": {"isomer_shift_mm_per_s": null, "quadrupole_splitting_mm_per_s": -0.46, "Vzz_1e21_V_per_m2": -4.36, "asymmetry": 0, "Vzz_axis": "along c"}}}, "ground_state": {"method": "r²SCAN", "program": "dft", "energy_above_hull_meV_per_atom": 28, "magnetic_order": "none"}, "notes_on_the_results": {"notes": ["The parameters are for atoms at rest. Velocities are for the γ ray of 77.3 keV. The splitting has the sign of eQVzz, for the ground level's tabulated quadrupole moment Q of +547 mb (Stone, IAEA, INDC(NDS)-0833, 2021).", "At Au the isomer shift comes out as +2.41 mm/s.", "By Löwdin's projections in the DFT code, Au's d orbitals hold 9.50 electrons, and dxy + dx²−y² − (dxz + dyz)/2 − dz² is −0.11, with z along the axis of Vzz. These counts move charge from anions to cations, so they compare only between sites with like neighbours, and to about 0.03 electron. A positive imbalance makes Vzz more positive, but uneven p orbitals, which aren't counted, often outweigh it.", "The isomer shift is against a source in Pt, from the density at the nucleus by a straight line that is fitted to the measured shifts of 12 sites. It misses those by nearly a fifth of their range, so the shift isn't given as a value."]}, "run_times": {"this_property": ["r²SCAN single point with electric field gradients (10 atoms, 2,662 k-points): 42 s on 4 vCPUs (Intel Xeon).", "r²SCAN single point with electric field gradients on a coarser k-mesh as a check (10 atoms, 1,176 k-points): 92 s on 4 vCPUs (Intel Xeon).", "r²SCAN single point (10 atoms, 576 k-points): 14 s on 4 vCPUs (Intel Xeon).", "Together these used 9.9 vCPU-minutes."]}}